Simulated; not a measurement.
{"formula": "Rb2PdS2", "space_group": "Immm", "property": "spin–orbit splittings at the band edges", "method": {"name": "r²SCAN with spin–orbit coupling", "program": "dft", "known_error": "In our tests on 11 semiconductors with no atom heavier than tellurium, r²SCAN's split-off energies were typically 5% under the measured ones (in Carrier and Wei, arXiv:cond-mat/0403409), while its gaps are usually too narrow, and its spin splittings have had only one test against measurement (Sakano et al., arXiv:1205.3005)."}, "notes": ["The bands, and so the gap, were made self-consistent with spin–orbit coupling, with no atom moved.", "The crystal has an inversion, which with time reversal keeps every level twofold, so no band's spins are split.", "Coordinates of k are in the reciprocal axes of the conventional cell.", "The remaining notes are on the crystal's structure and ground state.", "The gap in r²SCAN+rVV10 is typically 20 to 30% too narrow, by our tests."], "caution": "The crystal's structure or ground state is in some doubt; see the notes after the results.", "values": {"r²SCAN_gap_without_the_coupling_eV": 1.33, "r²SCAN_gap_with_the_coupling_eV": 1.33, "valence_top_at": "Γ", "conduction_bottom_at": "near k = (0.26, 0.51, 0)", "valence_spin_splitting_meV": 0, "valence_spin_splitting_coefficient_α_eV_Å": 0, "conduction_spin_splitting_meV": 0, "conduction_spin_splitting_coefficient_α_eV_Å": 0}, "structure": {"cell": {"a": 3.636, "b": 7.295, "c": 9.745}, "sites": [["Rb", "4i", 0, 0, 0.3094], ["Pd", "2b", 0, 0.5, 0.5], ["S", "4g", 0, 0.2112, 0]], "relaxed_in": "r²SCAN+rVV10", "starting_structure": "a calculated one, made by putting other elements into a structure from the Materials Project or the Crystallography Open Database and relaxing it with the learned potential PET-OMat"}, "ground_state": {"method": "r²SCAN+rVV10", "program": "dft", "energy_above_hull_meV_per_atom": 0, "magnetic_order": "none"}, "notes_on_the_results": {"notes": ["Without the coupling, neither edge is a threefold level that lies clear of the other bands, so no split-off energy is given.", "The remaining notes are on the crystal's structure and ground state.", "Learned potentials relaxed some other structures of this formula and put them higher, and DFT didn't calculate them, so one may still be lower."]}, "run_times": {"this_property": ["r²SCAN single point, 2 runs (5 atoms): 6 s (288 k-points) and 7 s (80 k-points) on 4 vCPUs (AMD EPYC).", "r²SCAN single point with band energies, 3 runs (5 atoms, 80 k-points): from 6 s (bands at 102 k-points) to 8 s (bands at 30 k-points) on 4 vCPUs (AMD EPYC), summing to 21 s.", "r²SCAN+SOC single point with band energies (5 atoms, 80 k-points, with a search for the band edges over many further k-points): 7 s on 16 vCPUs (AMD EPYC).", "Together these used 4.1 vCPU-minutes."]}}